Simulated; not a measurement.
{"formula": "PdVTe4", "space_group": "Cm", "property": "electric field gradients and quadrupole couplings", "method": {"name": "r²SCAN+rVV10", "program": "our DFT code", "known_error": "In our tests on 74 crystals, none a known magnet or with a U, 83 quadrupole couplings lay typically 10% from the measured ones, but small ones can be far off, and in four salts with nearly degenerate d orbitals Fe's Mössbauer splittings were mostly 1.6 to 3 times too large."}, "notes": ["The gradients are for atoms at rest. Vzz is the tensor's principal value of largest size. A coupling is the size of eQVzz/h, for the isotope's tabulated quadrupole moment Q (Stone, IAEA, INDC(NDS)-0833, 2021). A site's number counts its element's sites in the structure's order.", "Spin–orbit coupling is left out, which can move the gradients at and beside Te. In our tests it moved some heavy elements' by next to nothing, and Bi's in Bi₂Se₃ by over half.", "The gradient at Pd is what is left of large parts that cancel. In our repeats of gradients over 0.3 × 10²¹ V/m² that passed our other checks, our DFT code's and VASP's sizes differed by over a quarter at 3 of 36 sites of Pd and 12 of 55 of Pt.", "At Pd, Te1, Te2, Te3 and Te4, a coarser mesh of k-points may change the gradient by up to a quarter, or by 0.04 × 10²¹ V/m² where it is small.", "The gradients are those of the magnetic state, whose order, uneven filling of the orbitals or slight distortion can give a site a gradient or an asymmetry that the structure's symmetry forbids. Where it makes a site's atoms differ, the largest is given. An NQR line leaves out the hyperfine field of that order, which would split it.", "The remaining notes are on the crystal's structure and ground state.", "r²SCAN+rVV10 can give a metal moments that are too large, or that the real one lacks, and can choose the wrong order."], "caution": "Some of these results are doubtful; see the notes after them.", "values": {"sites": {"Pd": {"Vzz_1e21_V_per_m2": 0.74, "asymmetry": 0.82, "isotope": "105Pd", "quadrupole_coupling_size_MHz": 11.8, "highest_NQR_line_MHz": 3.2}, "V": {"Vzz_1e21_V_per_m2": 2.92, "asymmetry": 0.13, "Vzz_axis": "towards a neighbouring Te", "isotope": "51V", "quadrupole_coupling_size_MHz": 3.67, "highest_NQR_line_MHz": 0.785}, "Te1": {"Vzz_1e21_V_per_m2": 40.5, "asymmetry": 0.26}, "Te2": {"Vzz_1e21_V_per_m2": -28.5, "asymmetry": 0.24}, "Te3": {"Vzz_1e21_V_per_m2": -28.1, "asymmetry": 0.34}, "Te4": {"Vzz_1e21_V_per_m2": 30.8, "asymmetry": 0.11}}}, "structure": {"cell": {"a": 13.533, "b": 3.884, "c": 6.398, "beta": 113.75}, "sites": [["Pd", "2a", 0, 0, 0], ["V", "2a", 0.4866, 0, 0.5815], ["Te", "2a", 0.0982, 0, 0.4632], ["Te", "2a", 0.3899, 0, 0.1095], ["Te", "2a", 0.6423, 0, 0.98], ["Te", "2a", 0.8467, 0, 0.5663]], "relaxed_in": "r²SCAN+rVV10", "starting_structure": "a calculated one from the Alexandria database"}, "ground_state": {"method": "r²SCAN+rVV10", "program": "our DFT code", "energy_above_hull_meV_per_atom": 93, "magnetic_order": "antiferromagnetic"}, "notes_on_the_results": {"notes": ["By Löwdin's projections, V's d orbitals hold 3.91 electrons, and dxy + dx²−y² − (dxz + dyz)/2 − dz² is +0.20, with z along the axis of Vzz. These counts move charge from anions to cations, so they compare only between sites with like neighbours, and to about 0.03 electron. A positive imbalance makes Vzz more positive, but uneven p orbitals, which aren't counted, often outweigh it.", "Where the asymmetry is near 1, Vzz's sign and axis say little."]}, "run_times": {"this_property": ["Our DFT code, r²SCAN+rVV10 single point with electric field gradients, 2 runs (12 atoms, spin-polarised): 71 s (288 k-points) and 2.4 min (640 k-points) on 16 vCPUs (AMD EPYC).", "Our DFT code, r²SCAN+rVV10 single point (12 atoms, 324 k-points, spin-polarised): 95 s on 16 vCPUs (AMD EPYC).", "Together these used 82 vCPU-minutes."]}}